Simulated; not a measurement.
{"formula": "Ba3Ca4Mg", "space_group": "P4/mmm", "property": "magnetic moments under pressure", "method": {"name": "r²SCAN, from cells of slightly less and more volume with the shape and atoms relaxed, at 0 K", "program": "dft", "known_error": "In our tests of r²SCAN on three strongly magnetic metals, the net moment's fall with pressure was within 12% of the measured one in two of them, but three times too small in YFe₂, and in 29 crystals whose d ln m/d ln V was 1 or more, another meta-GGA found no magnetic order in half, and typically differed by a factor of two in the rest."}, "caution": "Some of these results are doubtful; see the notes after them.", "values": {"log_moment_slope_with_log_volume": -0.07, "hydrostatic_bulk_modulus_GPa": 13.3}, "structure": {"cell": {"a": 4.117, "c": 22.89}, "sites": [["Ba", "1a", 0, 0, 0], ["Ba", "2g", 0, 0, 0.2765], ["Ca", "2h", 0.5, 0.5, 0.1375], ["Ca", "2h", 0.5, 0.5, 0.4178], ["Mg", "1b", 0, 0, 0.5]], "relaxed_in": "r²SCAN", "starting_structure": "a calculated one from the Alexandria database"}, "ground_state": {"method": "r²SCAN", "program": "dft", "energy_above_hull_meV_per_atom": 34, "magnetic_order": "antiferromagnetic"}, "notes_on_the_results": {"notes": ["With 2% less and more volume (steps of 0.02 in ln V), and the shape and atoms relaxed, in the same magnetic order, the pressure changes by +0.27 and −0.26 GPa, which is a bulk modulus of 13.3 GPa. Each 1% of volume changes a by 0.38% and c by 0.23%.", "The integral of the spin density's size, which is 0.47 μB per atom, changes by +0.12% when squeezed and by −0.18% when stretched, so d ln m/d ln V is −0.07.", "Its elastic constants didn't settle whether the structure is mechanically stable, and these results are for it with its symmetry kept.", "The remaining notes are on the crystal's structure and ground state.", "Only some starts reach its moments, and DFT often gives such a metal moments that the real one lacks, so this one's may not be real."]}, "run_times": {"this_property": ["r²SCAN relaxation in a fixed cell, 5 runs (16 atoms, 144 k-points, spin-polarised): from 47 s (2 steps) to 2.7 min (3 steps) on 16 vCPUs, summing to 7.7 min."]}}